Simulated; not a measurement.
{"formula": "MgZn7Se8", "space_group": "F-43m", "property": "a dopant's or impurity's charge states, levels and formation energy", "of": {"defect": "interstitial Ta"}, "series": ["Guests between the atoms in MgZn7Se8 (F-43m)", "Ta between the atoms in different crystals"], "results": {"r²SCAN": {"method": {"name": "r²SCAN supercell at one k-point, searched from several starting structures in PBEsol, with more supplied afterwards, corrected for its size, and set against HSE06's band edges, with the energies of the states that are stable or nearly so from a larger supercell of 128 atoms", "program": "VASP 6.6.1 for the supercells and the alignment of the band edges, and our DFT code for the host's permittivities, gap in HSE06 and competing phases, with our own scripts for the search, the relaxations and the size correction", "known_error": "As it's run here, against 10 measured levels of interstitials (all in Si or Ge), this method was 0.08 eV off on average, or 7% of the gap (18% at worst), where guessing mid-gap is 27% off. Any that it didn't find in the gap (2) count as at its edge. That passed our mark. As it's run here, against 33 measured levels of 4d and 5d metals on a site (21 in Si or Ge), this method was 0.18 eV off on average, or 14% of the gap (35% at worst), and mostly too high, where guessing mid-gap is 26% off. Any that it didn't find in the gap (5) count as at its edge. That passed our mark. The tests of the method as it's run here weren't blind: the calculation, and our rules for which values count, were refined after results on those cases had been seen, though nothing was fitted to them. Formation energies were checked only for 8 interstitial 3d metals in Si, and were 0.43 eV (16%) from measured ones on average, and mostly too low.", "formation_energies": "They are VASP's, all lowered by 0.03 eV, which is our DFT code's difference from it on single points at a charge of +2, each with its own elements. That is because VASP's PAW files here are lighter."}, "values": {"host_band_gap_in_HSE06_eV": 2.5, "stable_charges": [4, 2, 1, 0], "further_charges_may_be_stable": true, "transition_levels": [{"charges": "+4/+2", "above_valence_band_eV": 0.5, "below_conduction_band_eV": 2.0}, {"charges": "+2/+1", "above_valence_band_eV": 1.97, "below_conduction_band_eV": 0.53}, {"charges": "+1/0", "above_valence_band_eV": null, "below_conduction_band_eV": null}], "formation_energy_with_fermi_level_at_valence_band_top_eV": {"+5": 0.17, "+4": 0.02, "+3": 0.55, "+2": 1.01, "+1": 2.98, "0": null, "-1": 8.06}, "formation_energy_with_fermi_level_in_mid_gap_eV": 3.51, "growth_for_these_energies": {"favours_the_defect": "most", "chemical_potentials_from_elements_at_0_K_eV": {"Ta": -0.06}, "in_equilibrium_with": ["the phases into which the crystal would decompose, in its place", "solid Ta₆Zn₇ from the Materials Project", "solid Ta₃Se₂ (structure by analogy)", "solid ZnSe from the Materials Project"]}, "unpaired_electrons": {"+4": 1, "+2": 3, "+1": 2}, "capture_of_a_carrier": {"charge_before": 4, "captures": "electron", "zero_phonon_line_eV": 1.96, "relaxation_energy_eV": 0.13, "mean_phonon_energy_meV": null, "huang_rhys_factor": null, "classical_barrier_to_nonradiative_capture_eV": null, "emission_peak_if_radiative_eV": 1.83, "emission_width_at_300_K_eV": null}}, "bader_charges": {"method": "Bader's partition of r²SCAN's density in our DFT code, on VASP's structures and spins, in units of e. They are usually much smaller than formal charges.", "by_the_cell's_charge": {"+4": {"guest": 1.69, "nearest_neighbours": [{"element": "Se", "count": 4, "mean_charge": -0.92, "in_the_perfect_crystal": -1.04}]}, "+2": {"guest": 1.22, "nearest_neighbours": [{"element": "Zn", "count": 4, "mean_charge": 0.78, "in_the_perfect_crystal": 0.84}, {"element": "Se", "count": 6, "mean_charge": -0.96, "in_the_perfect_crystal": -0.94}]}, "+1": {"guest": 1.11, "nearest_neighbours": [{"element": "Zn", "count": 4, "mean_charge": 0.72, "in_the_perfect_crystal": 0.84}, {"element": "Se", "count": 6, "mean_charge": -0.98, "in_the_perfect_crystal": -0.94}]}}}, "second_code": {"method": "Our DFT code repeated the stable states in r²SCAN as single points on VASP's structures and spins, with its own PAW files and its own energies of the elements. It then searched each for a lower electronic state, with the spin free and the atoms held. The structures, the band edges, any change in a larger supercell and any hydrogen-like estimate are taken from the first calculation, so those aren't checked.", "levels_above_valence_band": {"(+4/+2)": {"VASP_eV": 0.5, "dft_eV": 0.49, "difference_as_percent_of_the_gap": -0.2}, "(+2/+1)": {"VASP_eV": 1.97, "dft_eV": 1.98, "difference_as_percent_of_the_gap": 0.7}}, "formation_energy_from_the_elements_in_mid_gap": {"VASP_eV": 3.48, "dft_eV": 3.45, "difference_as_percent": -0.9}, "search_by_charge": {"+4": "It found no state more than 0.05 eV lower.", "+2": "It found no state more than 0.05 eV lower.", "+1": "It found no state more than 0.05 eV lower."}}}, "HSE06": {"method": {"name": "HSE06 supercell at one k-point, with the atoms relaxed from where r²SCAN left them after a search in PBEsol, and from the structures that were supplied afterwards, and corrected for its size, with r²SCAN's changes of energy in a larger supercell of 128 atoms", "program": "Our DFT code, after the semilocal runs in VASP 6.6.1, with our own scripts for the search, the relaxations and the size correction", "known_error": "As it's run here, against 9 measured levels of interstitials (all in Si or Ge), this method was 0.13 eV off on average, or 12% of the gap (28% at worst), where guessing mid-gap is 26% off. Any that it didn't find in the gap (2) count as at its edge. That missed our pass mark, since it lacked over a fifth of the levels. It gave no value for 1 more. As it's run here, against 33 measured levels of 4d and 5d metals on a site (21 in Si or Ge), this method was 0.12 eV off on average, or 10% of the gap (32% at worst), and mostly too high, where guessing mid-gap is 26% off. Any that it didn't find in the gap (6) count as at its edge. That passed our mark. The tests of the method as it's run here weren't blind: the calculation, and our rules for which values count, were refined after results on those cases had been seen, though nothing was fitted to them."}, "values": {"host_band_gap_eV": 2.5, "stable_charges": [4, 3, 2, 1, 0], "further_charges_may_be_stable": true, "transition_levels": [{"charges": "+4/+3", "above_valence_band_eV": 0.35, "below_conduction_band_eV": 2.14}, {"charges": "+3/+2", "above_valence_band_eV": 0.44, "below_conduction_band_eV": 2.05}, {"charges": "+2/+1", "above_valence_band_eV": 2.09, "below_conduction_band_eV": 0.41}, {"charges": "+1/0", "above_valence_band_eV": null, "below_conduction_band_eV": null}], "capture_of_a_carrier": {"charge_before": 3, "captures": "electron", "zero_phonon_line_eV": 2.05, "relaxation_energy_eV": 0.24, "mean_phonon_energy_meV": 26, "huang_rhys_factor": 9.2, "classical_barrier_to_nonradiative_capture_eV": 3.43, "emission_peak_if_radiative_eV": 1.81, "emission_width_at_300_K_eV": 0.27}}}, "DD-RSH-CAM": {"method": {"name": "DD-RSH-CAM supercell at one k-point, with the atoms relaxed from where r²SCAN left them after a search in PBEsol, and from the structures that were supplied afterwards, and corrected for its size, with r²SCAN's changes of energy in a larger supercell of 128 atoms", "program": "Our DFT code, after the semilocal runs in VASP 6.6.1, with our own scripts for the search, the relaxations and the size correction", "known_error": "As it's run here, against 9 measured levels of interstitials (all in Si or Ge), this method was 0.23 eV off on average, or 20% of the gap (54% at worst), and mostly too high, where guessing mid-gap is 26% off. Any that it didn't find in the gap (2) count as at its edge. That missed our pass mark, since it lacked over a fifth of the levels. It gave no value for 1 more. As it's run here, against 31 measured levels of 4d and 5d metals on a site (21 in Si or Ge), this method was 0.17 eV off on average, or 13% of the gap (32% at worst), and mostly too high, where guessing mid-gap is 25% off. Any that it didn't find in the gap (6) count as at its edge. That passed our mark. It gave no value for 2 more. The tests of the method as it's run here weren't blind: the calculation, and our rules for which values count, were refined after results on those cases had been seen, though nothing was fitted to them."}, "values": {"host_band_gap_eV": 3.2, "stable_charges": [4, 3, 2, 1, 0], "further_charges_may_be_stable": true, "transition_levels": [{"charges": "+4/+3", "above_valence_band_eV": 0.56, "below_conduction_band_eV": 2.64}, {"charges": "+3/+2", "above_valence_band_eV": 0.67, "below_conduction_band_eV": 2.53}, {"charges": "+2/+1", "above_valence_band_eV": 2.57, "below_conduction_band_eV": 0.63}, {"charges": "+1/0", "above_valence_band_eV": null, "below_conduction_band_eV": null}], "capture_of_a_carrier": {"charge_before": 3, "captures": "electron", "zero_phonon_line_eV": 2.53, "relaxation_energy_eV": 0.26, "mean_phonon_energy_meV": 27, "huang_rhys_factor": 9.6, "classical_barrier_to_nonradiative_capture_eV": 5.06, "emission_peak_if_radiative_eV": 2.27, "emission_width_at_300_K_eV": 0.28}}}}, "agreement": "The functionals r²SCAN, HSE06 and DD-RSH-CAM agree that this defect can turn positive (a donor level), but not on its charges: in r²SCAN it is stable at a charge of +4, +2, +1 and 0; in HSE06 and DD-RSH-CAM at +4, +3, +2, +1 and 0. A level counts here however deep it is, and needn't dope the crystal. Further charges may be stable in each. Of the levels that can be compared, (+2/+1) differs most: r²SCAN, HSE06 and DD-RSH-CAM put it 79%, 84% and 80% of the way up their gaps, and differ by 5% of the gap. Levels that aren't settled in r²SCAN, HSE06 and DD-RSH-CAM are left out of this comparison, and may differ more. These results aren't independent: they share the structures that were supplied, the hybrids otherwise start from r²SCAN's structures and spins, or from each other's, and try no other charge, and r²SCAN takes HSE06's band edges.", "formation_energy_from_the_elements_in_mid_gap": {"about": "The guest comes from its element at 0 K, and any atom that it replaces returns to its own, so no compound limits their chemical potentials. The Fermi level is in the middle of HSE06's gap, and each method has its own lowest charge there. The elements have r²SCAN's structures and magnetic orders in each method, but for weak moments and moves worth under 0.05 eV, and any change that r²SCAN found in a larger supercell is added in each. Unless it's noted otherwise, the r²SCAN and rev-vdW-DF2 values are VASP's, shifted by our DFT code's difference from it on single points in r²SCAN. The HSE06 value comes from the same code and supercells as its levels, with no dispersion forces. The rev-vdW-DF2 value comes from single points in VASP on r²SCAN's structures and spins, at each charge within 0.5 eV of the lowest in r²SCAN. HSE06's and rev-vdW-DF2's formation energies haven't been checked against measurements. HSE06's value rests on elemental Ta, and a hybrid is poorly suited to a metal with partly filled d bands.", "r²SCAN": {"program": "VASP, shifted towards our DFT code", "charge": 2, "energy_eV": 3.45}, "HSE06": {"program": "our DFT code", "charge": 2, "energy_eV": 3.31, "by_charge_with_fermi_level_at_valence_band_top_eV": {"+4": 0.02, "+3": 0.37, "+2": 0.81, "+1": 2.9}}, "rev-vdW-DF2": {"program": "VASP, shifted towards our DFT code", "charge": 2, "energy_eV": 3.74}, "agreement": {"on_the_sign": "they agree", "spread_eV": 0.43, "spread_as_percent_of_the_mean_size": 12}}, "explaining_quantities": {"about": "These are for the first supercell, and the charges that came out stable, except those whose energy is only an estimate. Each functional relaxes from the last one's structure, and stops once it's predicted to gain under 8 meV more (16 in r²SCAN, after its first step), so distances may be a few hundredths of an Å off its own minimum, or still the last one's. One k-point can split bonds that should be equal, by as much as 6% for a soft centre in a narrow gap, and so a splitting of that size doesn't show a real distortion. A guest's move off its site may be false too. Orbitals are Kohn–Sham ones at the supercell's one k-point, which misses the band edges, and count from that functional's own valence-band top with no correction for the cell's charge, so they aren't transition levels. The nearest atoms needn't all be bonded.", "host_band_edges_on_r²SCAN's_structure_with_the_mean_potentials_aligned": {"r²SCAN": {"valence_band_top_eV": 0.0, "conduction_band_bottom_eV": 1.95}, "HSE06": {"valence_band_top_eV": -0.34, "conduction_band_bottom_eV": 2.16}}, "host_static_permittivity_in_r²SCAN_principal_values": [9.2, 9.2, 9.2], "r²SCAN": {"moments_and_shares": "within VASP's atomic spheres", "by_charge": {"+4": {"no_atom_moved_in_this_functional": true, "nearest_atoms_Å": {"Se": [2.44, 2.44, 2.5, 2.51], "Mg": [3.05]}, "largest_move_of_a_host_atom_Å": 2.88, "the_cell's_moment_μB": 1, "moment_on_the_guest_μB": 0.64, "highest_filled_orbital": {"eV": 0.5, "percent_on_the_guest": 64}, "lowest_empty_orbital": {"eV": 1.23, "percent_on_the_guest": 70}}, "+2": {"nearest_atoms_Å": {"Zn": [2.74, 2.75, 2.75, 2.76], "Se": [2.78, 2.79, 2.79, 2.84, 2.84, 2.84]}, "largest_move_of_a_host_atom_Å": 0.29, "the_cell's_moment_μB": 3, "moment_on_the_guest_μB": 1.7, "highest_filled_orbital": {"eV": 0.85, "percent_on_the_guest": 65}, "lowest_empty_orbital": {"eV": 2.37, "percent_on_the_guest": 46}}, "+1": {"nearest_atoms_Å": {"Zn": [2.5, 2.84, 2.86, 2.86], "Se": [2.75, 2.75, 2.82, 2.89, 2.96, 2.97]}, "largest_move_of_a_host_atom_Å": 0.3, "the_cell's_moment_μB": 2, "moment_on_the_guest_μB": 1.22, "highest_filled_orbital": {"eV": 1.74, "percent_on_the_guest": 45}, "lowest_empty_orbital": {"eV": 2.68, "percent_on_the_guest": 4}}}}, "HSE06": {"moments_and_shares": "Hirshfeld's and Voronoi's, in our DFT code", "by_charge": {"+4": {"nearest_atoms_Å": {"Se": [2.44, 2.44, 2.49, 2.49]}, "largest_move_of_a_host_atom_Å": 2.89, "the_cell's_moment_μB": 1, "moment_on_the_guest_μB": 0.72, "highest_filled_orbital": {"eV": 0.46, "percent_on_the_guest": 49}, "lowest_empty_orbital": {"eV": 1.85, "percent_on_the_guest": 55}}, "+3": {"nearest_atoms_Å": {"Se": [2.66, 2.73, 2.73, 2.76, 2.78, 2.8], "Zn": [2.79, 2.79, 2.82, 2.84]}, "largest_move_of_a_host_atom_Å": 0.39, "the_cell's_moment_μB": 2, "moment_on_the_guest_μB": 1.38, "highest_filled_orbital": {"eV": 0.4, "percent_on_the_guest": 49}, "lowest_empty_orbital": {"eV": 1.63, "percent_on_the_guest": 55}}, "+2": {"nearest_atoms_Å": {"Se": [2.76, 2.76, 2.76, 2.81, 2.81, 2.81], "Zn": [2.76, 2.76, 2.77, 2.77]}, "largest_move_of_a_host_atom_Å": 0.3, "the_cell's_moment_μB": 3, "moment_on_the_guest_μB": 1.96, "highest_filled_orbital": {"eV": 0.91, "percent_on_the_guest": 53}, "lowest_empty_orbital": {"eV": 3.04, "percent_on_the_guest": 24}}, "+1": {"nearest_atoms_Å": {"Zn": [2.52, 2.86, 2.87, 2.87], "Se": [2.73, 2.73, 2.78, 2.86, 2.92, 2.92]}, "largest_move_of_a_host_atom_Å": 0.31, "the_cell's_moment_μB": 2, "moment_on_the_guest_μB": 1.42, "highest_filled_orbital": {"eV": 1.94, "percent_on_the_guest": 35}, "lowest_empty_orbital": {"eV": 3.27, "percent_on_the_guest": 2}}}}, "DD-RSH-CAM": {"moments_and_shares": "Hirshfeld's and Voronoi's, in our DFT code", "by_charge": {"+4": {"nearest_atoms_Å": {"Se": [2.45, 2.45, 2.5, 2.5]}, "largest_move_of_a_host_atom_Å": 2.89, "the_cell's_moment_μB": 1, "moment_on_the_guest_μB": 0.75, "highest_filled_orbital": {"eV": 0.31, "percent_on_the_guest": 48}, "lowest_empty_orbital": {"eV": 2.31, "percent_on_the_guest": 56}}, "+3": {"nearest_atoms_Å": {"Se": [2.66, 2.72, 2.72, 2.75, 2.76, 2.78], "Zn": [2.81, 2.81, 2.84, 2.86]}, "largest_move_of_a_host_atom_Å": 0.4, "the_cell's_moment_μB": 2, "moment_on_the_guest_μB": 1.42, "highest_filled_orbital": {"eV": 0.32, "percent_on_the_guest": 48}, "lowest_empty_orbital": {"eV": 2.14, "percent_on_the_guest": 55}}, "+2": {"nearest_atoms_Å": {"Se": [2.75, 2.76, 2.76, 2.79, 2.79, 2.79], "Zn": [2.78, 2.78, 2.78, 2.78]}, "largest_move_of_a_host_atom_Å": 0.31, "the_cell's_moment_μB": 3, "moment_on_the_guest_μB": 2.01, "highest_filled_orbital": {"eV": 0.87, "percent_on_the_guest": 53}, "lowest_empty_orbital": {"eV": 3.69, "percent_on_the_guest": 27}}, "+1": {"nearest_atoms_Å": {"Zn": [2.54, 2.86, 2.86, 2.86], "Se": [2.73, 2.74, 2.78, 2.83, 2.88, 2.88]}, "largest_move_of_a_host_atom_Å": 0.32, "the_cell's_moment_μB": 2, "moment_on_the_guest_μB": 1.45, "highest_filled_orbital": {"eV": 2.24, "percent_on_the_guest": 38}, "lowest_empty_orbital": {"eV": 3.95, "percent_on_the_guest": 2}}}}}, "structure": {"host": {"relaxed_in": "r²SCAN", "relaxed_by": "our DFT code", "cell": {"a": 11.404}, "sites": [["Mg", "4a", 0, 0, 0], ["Zn", "4b", 0.5, 0.5, 0.5], ["Zn", "24g", 0.0001, 0.25, 0.25], ["Se", "16e", 0.128, 0.128, 0.128], ["Se", "16e", 0.6251, 0.6251, 0.6251]], "starting_structure": "an ordered model of a disordered alloy, made by putting other elements into a structure from the Materials Project or the Crystallography Open Database and relaxing it with the learned potential PET-OMat"}, "defect_in_r²SCAN": {"supercell_vectors_Å": [[0.0, 11.404, 0.0], [-11.404, 0.0, 0.0], [0.0, 0.0, 11.404]], "the_16_nearest_atoms_from_the_guest_by_charge_Å": {"+4": [["Se", 1.28, 1.45, 1.5], ["Se", 1.28, -1.5, -1.45], ["Se", -1.47, -1.43, 1.43], ["Se", -1.5, 1.42, -1.42], ["Mg", -3.05, -0.02, 0.02], ["Zn", 2.72, 0.05, -2.89], ["Zn", 2.72, 2.89, -0.05], ["Zn", 2.72, -0.1, 2.94], ["Zn", 2.72, -2.94, 0.1], ["Zn", -0.22, 2.92, 2.95], ["Zn", -0.21, -2.95, -2.92], ["Zn", -0.03, 2.98, -2.98], ["Zn", -0.01, -3.02, 3.02], ["Zn", -3.09, -0.13, -3.05], ["Zn", -3.09, 3.05, 0.13], ["Zn", -3.09, 0.09, 3.1]], "+2": [["Zn", -1.56, -1.62, 1.57], ["Zn", 1.62, 1.57, 1.58], ["Zn", -1.58, 1.57, -1.62], ["Zn", 1.59, -1.61, -1.58], ["Se", -0.03, 2.78, 0.03], ["Se", -0.02, 0.04, 2.79], ["Se", -2.79, 0.04, 0.02], ["Se", 0.01, -0.01, -2.84], ["Se", 2.84, -0.01, -0.01], ["Se", 0.01, -2.84, -0.01], ["Mg", -4.27, -1.44, -1.46], ["Mg", 1.45, -1.44, 4.27], ["Mg", 1.45, 4.28, -1.45], ["Zn", -1.45, 4.28, 1.45], ["Zn", -4.29, 1.46, 1.46], ["Zn", -1.45, 1.46, 4.29]], "+1": [["Zn", -1.41, -1.42, 1.5], ["Se", -2.72, 0.23, -0.32], ["Se", 0.23, -2.72, -0.32], ["Se", 0.3, 0.29, 2.79], ["Zn", 1.77, -1.42, -1.72], ["Zn", 1.75, 1.74, 1.43], ["Zn", -1.42, 1.77, -1.73], ["Se", 0.1, 0.1, -2.89], ["Se", 0.13, 2.95, -0.12], ["Se", 2.96, 0.14, -0.11], ["Mg", -4.12, 1.6, 1.28], ["Mg", 1.61, -4.12, 1.28], ["Zn", -1.29, -4.15, -1.62], ["Zn", -4.15, -1.29, -1.63], ["Zn", -1.27, 1.63, 4.16], ["Zn", 1.64, -1.28, 4.16]]}}}, "notes": {"on all the methods": ["Charges from +5 to −1 were calculated, in a supercell of 64 atoms whose images lie 11.4 Å apart. There, at one mean-value k-point, away from Γ, VASP relaxed 250 defect structures with PBEsol, and then, with r²SCAN, the best at each charge that the defect held. A relaxation stops, often at its first step in the second functional, once it is predicted to gain under 4 meV more in the first or 8 meV in the second (16 after its first step), and that gain is counted. One that runs out of steps may have up to 50 meV left. The size correction (after Kumagai and Oba) uses a static permittivity of 9.2. Of the structures in PBEsol, 168 began from random places, at charges of +5, +4, +3, +2, +1, 0 and −1. An earlier best structure at each such charge was also relaxed further in PBEsol, towards a tolerance of 0.2 meV. Where PBEsol left other forms near the best there, the lowest few were relaxed in r²SCAN too. Last, ten in PBEsol began from the best structure of a nearby charge. That stage, with its finds carried to nearby charges, lowered the first supercell's own state by 0.06 eV at 0. Since the first supercell's size can decide between close structures, three more of them, at charges of +5 and +4, were relaxed in r²SCAN in a larger one too. No clearly lower state came of that. After all that, two more structures were supplied, since other runs of ours suggested a lower state or a further stable charge. At +5 and +4 there were two that we had reached by relaxations, at this charge or others, from a structure that our searches by DFT had found for another guest in this crystal. Each was relaxed in r²SCAN in the first supercell and, if it was sound there, in the larger one, which decides. That lowered r²SCAN's own state by 0.30 eV at +5 and 0.54 eV at +4. Each form that we had reached so was also tried in PBEsol at any nearby charge where it seemed promising, and only the best were supplied.", "But for what was supplied, only its likeliest places and some random ones were calculated, so a lower one may have been missed.", "A guest that takes a host atom's site, and leaves that atom between the others, can count as this defect too, but the search often misses such forms. The values aren't compared with those of the two as separate defects, which may cost less.", "At a charge of +4 it has in effect taken one Mg's site in the first supercell, so the atom without a site is the host's.", "Only the nearest neighbours are listed, so longer bonds may be left out.", "Every value leaves out spin–orbit coupling, which in r²SCAN narrows the host's gap by 0.12 eV (6%). It is strong in the 5d shell of Ta, so any level or spin that involves that shell is less sure.", "The host was relaxed with its symmetry kept. On a coarser k-mesh that both codes took, VASP's gap with the supercell's PAW files differs from our DFT code's in HSE06 by −0.019 eV (−0.7%), and in DD-RSH-CAM by −0.023 eV (−0.7%).", "DD-RSH-CAM's share of exact exchange comes from the electronic permittivity in r²SCAN, and wasn't made self-consistent. Fitted to the screening in the random-phase approximation on r²SCAN's bands, its inverse range is 1.22 Å⁻¹.", "The search can still miss a lower structure. In 91 settled defects of a random sample, twelve further random starting structures at each charge that they held lowered the least energy at some Fermi level by over 0.1 eV in 11, in r²SCAN's first supercell. The median of those falls was 0.4 eV (17% of the gap), and the largest 1.9 eV. Counting unstable charges too, 27 of 424 states fell by over 0.1 eV. This record's search had one more round than was tested there, and how often that still misses a structure wasn't measured.", "At a charge of 0, the search's last stage replaced its earlier state, for a gain of under 0.5 eV. That earlier state could still be the lower in a larger supercell or a hybrid.", "To scale any error here, 0.1 eV is 4% of this crystal's gap in HSE06. The tests and other runs of ours that the methods' notes cite mostly used earlier builds of the programs."], "on r²SCAN": ["Aligned by the mean electrostatic potential, HSE06's valence-band top lies 0.34 eV below r²SCAN's, and its conduction-band bottom 0.20 eV above r²SCAN's, whose gap is 1.95 eV with the supercell's settings. Unless it is said below, a deep level stays put while those edges move, so its depth changes by that edge's shift.", "With r²SCAN, VASP also relaxed the states that are stable or nearly so in a larger supercell, of 128 atoms whose images lie 16.1 Å apart, and corrected them likewise. That changed their energies by +0.13 eV at +5, +0.11 eV at +4, +0.09 eV at +3, +0.06 eV at +2, +0.05 eV at +1, +0.07 eV at 0 and +0.05 eV at −1. The results include those changes, while the structures and the relaxation that follows a capture are the first cell's. Any other charge takes the change of the nearest one that was repeated. Counting from the valence-band top, the first cell alone gave (+4/+2) at 0.52 eV; (+2/+1) at 1.97 eV; (+1/0) not settled.", "The level (+4/+2) takes more than one electron at once, but there the charge +3 lies 0.04 eV higher, so near that a negative U isn't shown. The level (+1/0) isn't given: a further electron may well be held like the one before it, but this method can't show how deeply. It isn't known whether the defect can turn negative.", "At a charge of +2, with three unpaired electrons and 81% of the atoms' spin on one Ta, it has 4 Zn at 2.75 Å and 6 Se at 2.78 to 2.84 Å. At a charge of +4, with one unpaired electron and 86% of the atoms' spin on one Ta, it has 4 Se at 2.44 to 2.51 Å, and one Mg atom has moved 2.9 Å away from it. At a charge of +1, with two unpaired electrons and 84% of the atoms' spin on one Ta, it has 4 Zn at 2.50 to 2.86 Å and 6 Se at 2.75 to 2.97 Å.", "At a charge of −1 it or the atoms near it can rearrange, but the best such structure that was found misses being stable by 0.12 eV where it comes nearest: it has 3 Zn at 2.49 Å and 4 Se at 2.53 to 2.88 Å, and 3 Zn atoms have moved 1.0 Å off their sites.", "These energies put the crystal 8 meV per atom above its competing phases of other formulas, which is within the functional's error, so it is taken as level with them, which narrows the chemical potentials' range or fixes them. From its element at 0 K, whatever else that would form, it costs 0.06 eV less.", "At a charge of +4 the defect can capture an electron from the conduction-band bottom, which frees 1.96 eV. The atoms then rearrange, by 62.5 amu^½ Å in mass-weighted distance, and give 0.13 eV to phonons, so the emission peaks at 1.83 eV. An atom moves by 1.5 Å or more, even to the nearest copy of the final structure. Any error in HSE06's gap passes into these energies. So this capture's relaxation may include a step from one well to another, which one pair of parabolas doesn't describe, and no phonon energy, Huang–Rhys factor, barrier or width is given. This capture is at the level (+4/+3), 0.53 eV above the valence-band top and 1.96 eV below the conduction-band bottom. That isn't among the levels above, since the state at a charge of +3 misses being stable by 0.04 eV where it comes nearest. In that state, with two unpaired electrons and 83% of the atoms' spin on one Ta, it has 6 Se at 2.67 to 2.82 Å and 4 Zn at 2.77 to 2.83 Å. This isn't the light of a transition within Ta's own d or f shells, which wasn't calculated. In our tests of an earlier version of this method in GaN, emission peaks were 0.15 to 0.9 eV too low, or 4 to 26% of its gap. The guest has a host atom's site at a charge of +4 but not at +3, so the zero-phonon line and any relaxation energy include that rearrangement, which a capture may not bring about.", "Where Ta has a partly filled d or f shell, its levels are less sure, since r²SCAN misplaces such a shell.", "These further numbers aren't settled. By r²SCAN's own states, at +5, +4, +3, +2, +1, 0 and −1, (+1/0) lies 0.15 eV inside the conduction band.", "These numbers aren't settled, and are only for information. With the Fermi level at the valence-band top, the formation energy came out at 5.45 eV or less at a charge of 0. A bound isn't a run's energy, but that of the next charge with a weakly bound carrier added.", "The size correction reaches 4.4 eV in the first supercell, so the energy at a charge of +5, +4 and +3 is less sure. HSE06 often makes so wide a gap too narrow, by a few tenths of an eV or, in the widest, by over 2 eV, so levels may lie further from one edge or both than is given, and one just inside the true gap may be missed. The edges' error also passes into the formation energies of charged states, and of those with a shallow or localised carrier.", "The chemical potentials rest on energies at 0 K in r²SCAN, by our DFT code, of the elements, the host and any competing phases, each relaxed within its symmetry and searched for lower magnetic states in small cells. Those phases were picked from lists of known and predicted crystals by earlier calculations and learned potentials' estimates, so one may have been missed. Unmeasured cells that seem to be only the host with a little of the guest weren't counted.", "The potentials depend on a compound of which our lists have no measured structure. If it isn't really so stable, the defect would usually cost less."], "on HSE06": ["Our DFT code then relaxed the perfect cell and ten of the defect's structures in HSE06, on the same lattice. The perfect cell's atoms hardly moved. The valence-band top and the gap of 2.50 eV are HSE06's by our DFT code for the crystal's own cell, whose atoms were relaxed likewise, but on a k-mesh and with its symmetry kept. That hardly changed the gap.", "At each structure's end our DFT code searched for a lower electronic state, with the net spin free. The atoms were held in that search, so it can miss a state that is lower only once they have moved. For the states that count it found none more than 0.03 eV lower.", "Last, this hybrid relaxed the defect straight from each supplied structure. At +5 and +4 that gave the state that counts, whose gain on relaxing is from there.", "With r²SCAN, VASP also relaxed the states that are stable or nearly so in a larger supercell, of 128 atoms whose images lie 16.1 Å apart, and corrected them likewise. That changed their energies by +0.13 eV at +5, +0.11 eV at +4, +0.09 eV at +3, +0.06 eV at +2, +0.05 eV at +1, +0.07 eV at 0 and +0.05 eV at −1. HSE06 wasn't run in that cell, and its energies at those charges are given the same changes. Any other charge takes the change of the nearest one that was repeated.", "As the Fermi level rises through the gap, the defect's charge goes from +4 to +3, then +2, then +1, then 0. (+4/+3) lies 0.35 eV above the valence-band top and 2.14 eV below the conduction-band bottom. (+3/+2) lies 0.44 eV above the valence-band top and 2.05 eV below the conduction-band bottom. (+2/+1) lies 2.09 eV above the valence-band top and 0.41 eV below the conduction-band bottom. (+1/0) isn't settled: at a charge of 0, a further electron may well be held like the one before it, but this method can't show by how much. It isn't known whether the defect can turn negative.", "Counting from the valence-band top, the study from r²SCAN's energies, in the same gap, has (+4/+2) at 0.50 eV; (+2/+1) at 1.97 eV; (+1/0) not settled.", "At a charge of +3, with two unpaired electrons and 69% of the atoms' spin on one Ta, it has 6 Se at 2.66 to 2.80 Å and 4 Zn at 2.79 to 2.84 Å. At a charge of +4, with one unpaired electron and 72% of the atoms' spin on one Ta, it has 4 Se at 2.44 to 2.49 Å, and one Mg atom has moved 2.9 Å away from it. At a charge of +2, with three unpaired electrons and 65% of the atoms' spin on one Ta, it has 4 Zn at 2.76 Å and 6 Se at 2.76 to 2.81 Å. At a charge of +1, with two unpaired electrons and 70% of the atoms' spin on one Ta, it has 4 Zn at 2.52 to 2.87 Å and 6 Se at 2.73 to 2.92 Å.", "At a charge of −1 it can rearrange, but the best such structure that was found misses being stable by 0.45 eV where it comes nearest: it has 3 Zn at 2.50 Å and 4 Se at 2.52 to 2.84 Å, and 3 Zn atoms have moved 0.9 to 1.0 Å off their sites.", "The defect's own relaxation in HSE06 gained 0.01 eV at +5, 0.01 eV at +4, 0.02 eV at +3, 0.03 eV at +2, 0.03 eV at +1, 0.02 eV at 0 and 0.03 eV at −1.", "At a charge of +3 the defect can capture an electron from the conduction-band bottom, which frees 2.05 eV. The atoms then move, by 1.9 amu^½ Å in mass-weighted distance, and give 0.24 eV to phonons, so the emission peaks at 1.81 eV. Of that relaxation, 0.08 eV is the correction for the cell's size, mostly for the ions' polarisation beyond it. The motion and its forces are only those within the cell. By the forces that set off that motion, the phonons' mean energy is 26 meV, and so the Huang–Rhys factor is 9.2. That makes the band 0.19 eV wide at half its height in the cold, and 0.27 eV at 300 K. The two states' parabolas cross 3.4 eV up, which is the classical barrier to capture without light. Any error in HSE06's gap passes into these energies. Stiff modes rule the phonons' mean energy, so the Huang–Rhys factor is a lower bound. This isn't the light of a transition within Ta's own d or f shells, which wasn't calculated. This hybrid's light, as it's calculated here, wasn't checked against measurement.", "Where Ta has a partly filled d or f shell, its levels are less sure, since its starting structures and spins come mostly from semilocal functionals, and a hybrid too can misplace such a shell.", "These further numbers aren't settled. By HSE06's own states, at +5, +4, +3, +2, +1, 0 and −1, (+1/0) lies 0.35 eV inside the conduction band.", "The charge +3 is stable by only 0.05 eV, which is within this method's error, so it may not be stable at all. HSE06 often makes so wide a gap too narrow, by a few tenths of an eV or, in the widest, by over 2 eV, so levels may lie further from one edge or both than is given, and one just inside the true gap may be missed."], "on DD-RSH-CAM": ["Our DFT code then relaxed the perfect cell and ten of the defect's structures in DD-RSH-CAM, on the same lattice. The perfect cell's atoms moved by up to 0.01 Å, which gained 0.02 eV, and the defect's structures were given the same moves beforehand. The valence-band top and the gap of 3.20 eV are DD-RSH-CAM's by our DFT code for the crystal's own cell, whose atoms were relaxed likewise, but on a k-mesh and with its symmetry kept. That hardly changed the gap. DD-RSH-CAM's share of exact exchange falls from 100% at short range to 16% at long range, which is the inverse of the crystal's electronic permittivity, and is half way between at 0.4 Å.", "At each structure's end our DFT code searched for a lower electronic state, with the net spin free. The atoms were held in that search, so it can miss a state that is lower only once they have moved. For the states that count it found none more than 0.03 eV lower.", "Last, this hybrid relaxed the defect straight from each supplied structure. At +5 and +4 that gave the state that counts, whose gain on relaxing is from there.", "With r²SCAN, VASP also relaxed the states that are stable or nearly so in a larger supercell, of 128 atoms whose images lie 16.1 Å apart, and corrected them likewise. That changed their energies by +0.13 eV at +5, +0.11 eV at +4, +0.09 eV at +3, +0.06 eV at +2, +0.05 eV at +1, +0.07 eV at 0 and +0.05 eV at −1. DD-RSH-CAM wasn't run in that cell, and its energies at those charges are given the same changes. Any other charge takes the change of the nearest one that was repeated.", "As the Fermi level rises through the gap, the defect's charge goes from +4 to +3, then +2, then +1, then 0. (+4/+3) lies 0.56 eV above the valence-band top and 2.64 eV below the conduction-band bottom. (+3/+2) lies 0.67 eV above the valence-band top and 2.53 eV below the conduction-band bottom. (+2/+1) lies 2.57 eV above the valence-band top and 0.63 eV below the conduction-band bottom. (+1/0) isn't settled: at a charge of 0, a further electron may well be held like the one before it, but this method can't show by how much. It isn't known whether the defect can turn negative.", "Counting from the valence-band top, the study from r²SCAN's energies, in HSE06's gap of 2.5 eV, has (+4/+2) at 0.50 eV; (+2/+1) at 1.97 eV; (+1/0) not settled. That puts (+4/+2) 2.00 eV and (+2/+1) 0.53 eV below HSE06's conduction-band bottom.", "At a charge of +3, with two unpaired electrons and 71% of the atoms' spin on one Ta, it has 6 Se at 2.66 to 2.78 Å and 4 Zn at 2.81 to 2.86 Å. At a charge of +4, with one unpaired electron and 75% of the atoms' spin on one Ta, it has 4 Se at 2.45 to 2.50 Å, and one Mg atom has moved 2.9 Å away from it. At a charge of +2, with three unpaired electrons and 67% of the atoms' spin on one Ta, it has 6 Se at 2.75 to 2.79 Å and 4 Zn at 2.78 Å. At a charge of +1, with two unpaired electrons and 71% of the atoms' spin on one Ta, it has 4 Zn at 2.54 to 2.86 Å and 6 Se at 2.73 to 2.88 Å.", "At a charge of −1 it can rearrange, but the best such structure that was found misses being stable by 0.23 eV where it comes nearest: it has 3 Zn at 2.51 to 2.53 Å and 4 Se at 2.53 to 2.84 Å, and 3 Zn atoms have moved 0.9 to 1.0 Å off their sites.", "The defect's own relaxation in DD-RSH-CAM gained 0.01 eV at +5, 0.01 eV at +4, 0.05 eV at +3, 0.06 eV at +2, 0.07 eV at +1, 0.03 eV at 0 and 0.13 eV at −1.", "At a charge of +3 the defect can capture an electron from the conduction-band bottom, which frees 2.53 eV. The atoms then move, by 1.9 amu^½ Å in mass-weighted distance, and give 0.26 eV to phonons, so the emission peaks at 2.27 eV. Of that relaxation, 0.08 eV is the correction for the cell's size, mostly for the ions' polarisation beyond it. The motion and its forces are only those within the cell. By the forces that set off that motion, the phonons' mean energy is 27 meV, and so the Huang–Rhys factor is 9.6. That makes the band 0.19 eV wide at half its height in the cold, and 0.28 eV at 300 K. The two states' parabolas cross 5.1 eV up, which is the classical barrier to capture without light. Any error in DD-RSH-CAM's gap passes into these energies. Stiff modes rule the phonons' mean energy, so the Huang–Rhys factor is a lower bound. This isn't the light of a transition within Ta's own d or f shells, which wasn't calculated. This hybrid's light, as it's calculated here, wasn't checked against measurement.", "Where Ta has a partly filled d or f shell, its levels are less sure, since its starting structures and spins come mostly from semilocal functionals, and a hybrid too can misplace such a shell.", "These further numbers aren't settled. By DD-RSH-CAM's own states, at +5, +4, +3, +2, +1, 0 and −1, (+1/0) lies 0.11 eV inside the conduction band.", "The charge +3 is stable by only 0.05 eV, which is within this method's error, so it may not be stable at all."]}, "run_times": ["HSE06 single point, with a search for lower states, in our DFT code, 2 runs (64 to 65 atoms): 235 to 343 s each on 8 vCPUs (AMD EPYC, Intel Xeon).", "HSE06 relaxation, with a search for lower states, in our DFT code, 9 runs (64 to 65 atoms): 91 to 4,548 s each on 8 vCPUs (AMD EPYC, Intel Xeon).", "HSE06 band edges of the host in our DFT code (16 atoms): 20 s on 16 vCPUs (AMD EPYC).", "HSE06 relaxation of the host's own cell in our DFT code (16 atoms): 105 s on 8 vCPUs (Intel Xeon).", "HSE06 band edges of the host in our DFT code (16 atoms): 64 s on 8 vCPUs (AMD EPYC).", "DD-RSH-CAM single point, with a search for lower states, in our DFT code, 2 runs (64 to 65 atoms): 280 to 678 s each on 8 vCPUs (AMD EPYC).", "DD-RSH-CAM relaxation, with a search for lower states, in our DFT code, 9 runs (64 to 65 atoms): 210 to 3,716 s each on 8 vCPUs (AMD EPYC, Intel Xeon).", "DD-RSH-CAM band edges of the host in our DFT code (16 atoms): 48 s on 16 vCPUs (AMD EPYC).", "DD-RSH-CAM relaxation of the host's own cell in our DFT code (16 atoms): 224 s on 8 vCPUs (Intel Xeon).", "DD-RSH-CAM band edges of the host in our DFT code (16 atoms): 260 s on 8 vCPUs (Intel Xeon).", "HSE06 relaxation, with a search for lower states, in our DFT code, 2 runs (65 atoms): 15 to 21 s each on one H100.", "DD-RSH-CAM relaxation, with a search for lower states, in our DFT code, 2 runs (65 atoms): 24 to 32 s each on one H100.", "HSE06 single point of a reference in our DFT code (1 atoms): 13 s on 8 vCPUs (AMD EPYC).", "r²SCAN single point, with a search for lower states, in our DFT code, 4 runs (64 to 65 atoms): 57 to 200 s each on 8 vCPUs (AMD EPYC, AMD EPYC 9755, Intel Xeon).", "r²SCAN single point of a reference in our DFT code (1 atoms): 16 s on 8 vCPUs (Intel Xeon)."]}